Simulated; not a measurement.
{"formula": "Tb3Fe5O12", "space_group": "Ia-3d", "property": "band gap", "method": {"name": "HSE06, without phonons or spin–orbit coupling", "program": "our DFT code", "known_error": "In our tests on 44 magnetic insulators of 3d metals, HSE06 missed the measured gap, mostly an edge of absorption, by 0.7 eV on average, and was usually too wide."}, "notes": ["The least direct gap is taken within one spin.", "Real 4f levels can lie within the gap, and absorb light below it.", "Excitations within a partly filled d shell can absorb light far below this gap.", "The remaining notes are on the crystal's structure and ground state.", "Tb is calculated as trivalent, with its 4f electrons held in the core, so their moment and levels are left out. Its PAW file is pslibrary's, regenerated with an added f projector that was set by agreement with VASP.", "r²SCAN+U can choose the wrong magnetic order, or give one to a crystal that really has none."], "values": {"band_gap_eV": 3.19, "gap_type": "between opposite spins", "valence_top_at": "Γ", "conduction_bottom_at": "Γ", "least_direct_gap_eV": 3.32, "least_direct_gap_at": "Γ", "sizes_of_the_largest_moments_within_atomic_spheres_μB": {"Fe": 4.03}}, "structure": {"cell": {"a": 12.414}, "sites": [["Tb", "24c", 0.125, 0, 0.25], ["Fe", "16a", 0, 0, 0], ["Fe", "24d", 0.375, 0, 0.25], ["O", "96h", 0.0272, 0.0567, 0.6505]], "relaxed_in": "r²SCAN+U (U = 2.5 eV on Fe)", "starting_structure": "a measured one from the Crystallography Open Database"}, "ground_state": {"method": "r²SCAN+U", "program": "our DFT code", "energy_above_hull_meV_per_atom": 0, "band_gap_eV": 2.2, "magnetic_order_without_4f_moments": "ferrimagnetic"}, "notes_on_the_results": {"notes": ["The valence top is in the majority spin, and the conduction bottom in the other.", "The remaining notes are on the crystal's structure and ground state.", "Tb's filled 4f level can really lie above the anions' bands, and narrow the gap greatly. Tb₂O₃'s measured optical gap is 3.8 eV (quoted by Gillen et al., arXiv:1208.0503), while in our test HSE06 gave 5.1 with Tb's 4f shell frozen."]}, "run_times": {"this_property": ["Our DFT code, HSE06 single point (80 atoms, 2×2×2 k-mesh, spin-polarised): 12 min on 32 vCPUs (AMD EPYC)."]}}